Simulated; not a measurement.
{"formula": "Tl3TmY2S6", "space_group": "C2/m", "property": "relaxed structure and formation energy", "method": {"name": "r²SCAN+rVV10", "program": "our DFT code"}, "notes": ["A learned potential took the relaxation's first steps, and DFT finished it. No distortion of lower symmetry was looked for, except any that an order of spins or orbitals brings, so the crystal may be unstable against one.", "The values with spin–orbit coupling rest on a further run, with no atom moved. All the others leave it out. In our tests on six compounds, our DFT code and VASP differed by 0.01 eV per atom on average in the coupling's effect on the formation energy.", "The hull is built from a list of measured and predicted phases of these elements, in the same method. Most of those were relaxed by a learned potential and then loosely by DFT, which in a few left the potential's cell as it was.", "A label such as Tl1 counts that element's sites, in the structure's order.", "Our list of phases has no other structure of this formula, so none was compared.", "Tm is calculated as trivalent, with its 4f electrons held in the core, so their moment and levels are left out. Its PAW file is pslibrary's, regenerated with an added f projector that was set by agreement with VASP.", "Holding 4f in the core leaves false steps in formation energy from one lanthanide to the next. The energy above the hull mostly cancels these steps. A frozen 4f shell overstates the lanthanides' contraction. In our r²SCAN tests against measured cells, insulators' volumes were typically 2% too large with Pr or Nd and 1 to 2% too small with Dy to Tm, against 0.5% too large with Y, La or Lu. Tm's empty 4f level may really lie below the conduction band, and narrow the gap.", "The gap in r²SCAN+rVV10 is typically 20 to 30% too narrow, by our tests.", "With spin–orbit coupling a gap in r²SCAN+rVV10 is usually too narrow, so it needn't be nearer the real one than the gap without.", "Its values with spin–orbit coupling are our DFT code's without it, plus the changes that VASP finds in r²SCAN, since our DFT code can't add it with our PAW files that hold 4f electrons in the core."], "structure": {"cell": {"a": 6.879, "b": 11.915, "c": 7.804, "beta": 107.09}, "sites": [["Tl", "2a", 0, 0, 0], ["Tl", "4g", 0, 0.3327, 0], ["Tm", "2d", 0, 0.5, 0.5], ["Y", "4h", 0, 0.1667, 0.5], ["S", "4i", 0.2374, 0, 0.6996], ["S", "8j", 0.2309, 0.3354, 0.6987]], "relaxed_in": "r²SCAN+rVV10", "before_relaxation": {"source": "a calculated one from the Alexandria database", "space_group": "C2/m", "cell": {"a": 6.957, "b": 12.049, "c": 7.871, "beta": 107.14}, "sites": [["Tl", "2a", 0, 0, 0], ["Tl", "4g", 0, 0.3326, 0], ["Tm", "2d", 0, 0.5, 0.5], ["Y", "4h", 0, 0.1666, 0.5], ["S", "4i", 0.2365, 0, 0.6977], ["S", "8j", 0.2304, 0.3353, 0.6969]]}}, "values": {"formation_energy_eV_per_atom": -1.738, "energy_above_hull_meV_per_atom": 1, "band_gap_eV": 1.66, "gap_is_direct": false, "least_direct_gap_eV": 2.2, "density_g_per_cm3": 6.26, "volume_Å3_per_atom": 25.48, "magnetic_order_without_4f_moments": "none", "formation_energy_with_spin_orbit_eV_per_atom": -1.705, "band_gap_with_spin_orbit_eV": 1.54, "least_direct_gap_with_spin_orbit_eV": 1.98, "dimensions_of_bonding": 3, "is_polar": false, "nearest_neighbours_Å": {"Tm–S": 2.71, "Y–S": 2.74, "Tl–S": 3.2}, "neighbours": {"Tl1": "6 S (4 at 3.20 and 2 at 3.23 Å) [TlS₆ octahedron, angles 76 to 104°]", "Tl2": "6 S (4 at 3.20 and 2 at 3.23 Å) [TlS₆ octahedron, angles 76 to 104°]", "Tm": "6 S at 2.71 Å [TmS₆ octahedron]", "Y": "6 S (4 at 2.74 and 2 at 2.75 Å) [YS₆ octahedron, angles 86 to 94°]", "S1": "1 Tm at 2.71 Å, 2 Y at 2.75 Å and 3 Tl (2 at 3.20 and 1 at 3.23 Å)", "S2": "1 Tm at 2.71 Å, 2 Y at 2.74 Å and 3 Tl (2 at 3.20 and 1 at 3.23 Å)"}, "shortest_distances_of_other_pairs_Å": {"Tl–Tl": 3.96, "Tm–Y": 3.97, "Y–Y": 3.97}, "lowest_mixture_of_other_formulas": [{"formula": "TlYS2", "space_group": "R-3m", "share_of_atoms": 0.667, "formation_energy_eV_per_atom": -1.736, "structure_is_from": "the Materials Project"}, {"formula": "TlTmS2", "space_group": "R-3m", "share_of_atoms": 0.333, "formation_energy_eV_per_atom": -1.743, "structure_is_from": "the Materials Project"}], "energy_above_that_mixture_meV_per_atom": 1}, "notes_on_the_results": {"notes": ["Through its 6 S, each Tl shares edges with 6 Tl, 2 Tm and 4 Y, and corners with 2 Tm and 4 Y. Through its 6 S, Tm shares edges with 6 Tl and 6 Y, and corners with 6 Tl. Through its 6 S, Y shares edges with 6 Tl, 3 Tm and 3 Y, and corners with 6 Tl.", "The formation energy is relative to hcp Tl, hcp Tm (taken without spin, though weak 5d moments would lower that metal by about 25 meV per atom in r²SCAN with 4f frozen), hcp Y (ferromagnetic in r²SCAN+rVV10, unlike the real metal; the moments lower that metal by about 40 meV per Y atom) and orthorhombic S₈.", "No moments survive from a start with parallel spins.", "The band gap is indirect, from the zone-boundary point k = (0, 0, 0.5) to the zone-boundary point k = (0, 1, 0). The least direct gap lies at the zone-boundary point k = (0, 0, 0.5). Here k is in the reciprocal axes of the conventional cell.", "In VASP's r²SCAN, the gap with spin–orbit coupling is 1.60 eV, against 1.71 eV without it. Its band edges weren't searched for again with spin–orbit coupling, so its gap with that may be too wide."], "on_the_method": {"known_error": "On compounds with a large volume per atom in our tests, it missed measured formation enthalpies by 0.06 eV per atom and volumes by 1.7% on average. Its competing phases and elements may have used any of our builds. Put on one zero, their energies agreed within 0.13 meV per atom in nine of ten, but about one magnetic run in fifty ended in another state."}}, "run_times": {"relaxation_and_ground_state": ["The learned potential PET-OMat, first guess at the structure, which DFT may not use (12 atoms): 8 s on 4 vCPUs (Intel Xeon).", "Our DFT code, r²SCAN+rVV10 single point (12 atoms, 32 k-points, spin-polarised): 23 s on 4 vCPUs (Intel Xeon).", "Our DFT code, r²SCAN+rVV10 relaxation, 2 runs (12 atoms): 15 s (32 k-points, 6 steps) and 19 s (180 k-points, 3 steps) on 16 vCPUs (Intel Xeon).", "Our DFT code, r²SCAN+rVV10 single point with band energies, 2 runs (12 atoms, 40 k-points): 11 s (bands at 76 k-points) and 11 s (bands at 45 k-points) on 16 vCPUs (Intel Xeon)."]}}